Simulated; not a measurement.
{"formula": "BP", "crystal": "BP", "space_group": "F-43m", "property": "how much a point defect lowers the lattice thermal conductivity", "of": {"defect": "Y on B's site", "site": "4a (0, 0, 0)", "charge": 1, "unpaired_electrons": 1, "masses_amu": {"Y": 88.9, "B": 10.8}, "1e20_per_cm3_as_percent_of_the_atoms": 0.12}, "method": {"programs": "VASP 6.6.1, with our own scripts for the relaxations and force constants", "steps": ["The defect's spin and starting structure were taken from a separate search of ours in VASP, among several structures.", "The aim was to relax it in r²SCAN in supercells of 64 and 216 sites, and in HSE06 and PBEsol in 64, in a uniform background charge, and to take its force constants from moving the nearby atoms by ±0.02 Å, for its scattering of phonons. The runs have a cutoff of 420 eV and one k-point, away from Γ, but for r²SCAN's relaxation in the small supercell, which has 4 symmetric ones."], "sites_in_the_supercells": {"small": 64, "large": 216}}, "no_result": "Its force constants in r²SCAN, in the small supercell, leave one distortion unstable, but relaxing along that gained under 1 meV. So either its well is too flat for these force constants to resolve, or the single k-point has softened it, and no harmonic scattering rates can be given.", "structure": {"host": {"cell_in_Å": {"r²SCAN": {"a": 4.532}, "HSE06": {"a": 4.516}, "PBEsol": {"a": 4.521}}, "sites_in_r²SCAN": [["B", "4a", 0.0, 0.0, 0.0], ["P", "4c", 0.25, 0.25, 0.25]], "starting_structure": "a measured one from the Crystallography Open Database"}}, "notes": ["VASP prints its BRMIX warning once in a charged cell's first, rough run, since that starts from neutral atoms' density. That one is harmless."], "run_times": ["r²SCAN relaxation in VASP, 3 runs (64 atoms): 436 to 867 s each on 32 vCPUs (Intel Xeon).", "r²SCAN relaxation in VASP, 2 runs (64 atoms): 63 to 67 s each on 16 vCPUs (AMD EPYC).", "r²SCAN force constants in VASP, 2 runs (64 atoms): 1,364 s each on 16 vCPUs (AMD EPYC).", "the change in the force constants, and the supercell's stability: 2 s on 4 vCPUs (AMD EPYC)."]}